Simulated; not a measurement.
{"material": "amorphous Si₀.₉B₀.₁O₁.₁₉N₀.₅₁ on 4H-SiC", "family": "amorphous insulators on GaN and silicon carbide", "design": {"channel": "4H-SiC", "host": "Si", "guest": "B", "share": 0.1, "nitrogen": 0.3}, "what": "one periodic stack of amorphous Si₀.₉B₀.₁O₁.₁₉N₀.₅₁ and 4H-SiC(0001), with two interfaces", "formula": "B4C120H24N24O56Si157", "method": "Quenched from the melt with the learned potential PET-MAD, and partly relaxed in r²SCAN with the channel's inner planes held. The barriers use this stack's line-up, HSE06 edges for the channel, and dielectric-dependent PBE0 edges for the vibrating glass. The channel is two mirrored halves, whose backs are capped with hydrogen and face each other across a gap.", "check_against_measurements": {"summary": "Barriers for holes were compared with 18 photoemission values from three groups, mostly of simple oxides on GaN. A change of insulator within one group's values was 0.63 eV off, against 1.03 eV for predicting no change, but among the metal oxides alone it was hardly better than predicting no change. Barriers for electrons failed the same check (1.6 eV off, no better than no change), and oxynitrides, the interface's own dipole and the other properties are unchecked.", "properties": {"barrier for holes": {"bar": "missed, with an error in a change of 0.63 eV, where 0.5 was allowed and predicting no change gives 1.03", "least_change_taken_as_resolved": "0.65 eV"}}, "failed": {"barrier for electrons": "an error in a change of 1.63 eV, against a bar of 0.50 and 1.60 for predicting no change"}}, "known_limit": "Against 12 measured cases on GaN and SiC, ten of this method's conduction edges were within about 0.8 eV, as often high as low. MgO's was about 3 eV too low, and that of an oxide of Al and Ti 1.5 eV too high. So a change in the barrier for electrons between insulators was no better than predicting none.", "caveats": ["By our own rule, a cell is partly crystallised if its cations' strongest Bragg peak is over half a perfect crystal's. Glassy ones have 0.15 to 0.4 of it, and some lie between.", "The hybrid's gaps of these glasses can miss those of real films by about 2 eV either way. Silica's is 9.9 eV against a measured 8.9 (Afanas'ev and Stesmans, 2000), and MgO's barriers on GaN are 2.3 eV for holes and 0.1 for electrons, against a measured 1.2 and 2.8 (Supardan and colleagues, 2019)."], "against_photoemission": "This very pair wasn't compared. In the check's SiO₂ on 4H-SiC, the insulator's conduction edge over the channel's valence edge is 0.13 eV above one group's measured value, and the barrier for holes is 0.88 eV above one group's measured value. Nitrogen moves the valence edge, and this design may miss by another amount.", "quench_ps": 13.8, "partly_crystallised": false, "strongest_bragg_peak_of_the_cations": 0.314, "barriers_ev": {"electrons": 2.934, "holes": 1.15}, "r2scan_gap_at_one_k_point_ev": 1.635, "largest_force_left_ev_angstrom": 0.081, "structure_from_learned_potential": {"lattice_angstrom": [[9.228, 5.328, 0.0], [-9.228, 5.328, 0.0], [0.0, 0.0, 45.928]], "sites_fractional": [["Si", 0.0025, 0.5059, 0.5966], ["Si", 0.1681, 0.8342, 0.5952], ["Si", 0.9963, 0.0068, 0.5981], ["Si", 0.1743, 0.3364, 0.5997], ["Si", 0.3362, 0.6709, 0.5945], ["Si", 0.3371, 0.1709, 0.5973], ["Si", 0.4998, 0.5014, 0.5969], ["Si", 0.6699, 0.84, 0.5973], ["Si", 0.4987, 0.0045, 0.5945], ["Si", 0.6699, 0.3383, 0.5947], ["Si", 0.8318, 0.6682, 0.5962], ["Si", 0.8284, 0.1707, 0.5959], ["C", 0.1681, 0.6688, 0.5812], ["C", 0.3321, 0.0038, 0.5824], ["C", 0.168, 0.1689, 0.5847], ["C", 0.3341, 0.5016, 0.5833], ["C", 0.5035, 0.8386, 0.5831], ["C", 0.5016, 0.3367, 0.5827], ["C", 0.6652, 0.67, 0.5837], ["C", 0.8327, 0.0054, 0.5828], ["C", 0.6653, 0.1701, 0.5814], ["C", 0.8356, 0.504, 0.5823], ["C", 0.9998, 0.8384, 0.5845], ["C", 0.0033, 0.3353, 0.5854], ["Si", 0.1665, 0.6666, 0.5411], ["Si", 0.3329, 0.001, 0.5414], ["Si", 0.1666, 0.167, 0.5426], ["Si", 0.3328, 0.4995, 0.542], ["Si", 0.501, 0.8343, 0.5416], ["Si", 0.5, 0.3338, 0.5416], ["Si", 0.6659, 0.667, 0.5421], ["Si", 0.8332, 0.0009, 0.5418], ["Si", 0.6664, 0.1671, 0.5409], ["Si", 0.8339, 0.5009, 0.5415], ["Si", 0.9999, 0.8345, 0.5423], ["Si", 0.0014, 0.3337, 0.5427], ["C", 0.1667, 0.5, 0.5283], ["C", 0.3333, 0.8333, 0.5283], ["C", 0.1667, 1.0, 0.5283], ["C", 0.3333, 0.3333, 0.5283], ["C", 0.5, 0.6667, 0.5283], ["C", 0.5, 0.1667, 0.5283], ["C", 0.6667, 0.5, 0.5283], ["C", 0.8333, 0.8333, 0.5283], ["C", 0.6667, 1.0, 0.5283], ["C", 0.8333, 0.3333, 0.5283], ["C", 0.0, 0.6667, 0.5283], ["C", 0.0, 0.1667, 0.5283], ["Si", 0.1667, 0.5, 0.487], ["Si", 0.3333, 0.8333, 0.487], ["Si", 0.1667, 1.0, 0.487], ["Si", 0.3333, 0.3333, 0.487], ["Si", 0.5, 0.6667, 0.487], ["Si", 0.5, 0.1667, 0.487], ["Si", 0.6667, 0.5, 0.487], ["Si", 0.8333, 0.8333, 0.487], ["Si", 0.6667, 1.0, 0.487], ["Si", 0.8333, 0.3333, 0.487], ["Si", 0.0, 0.6667, 0.487], ["Si", 0.0, 0.1667, 0.487], ["C", 0.1667, 0.6667, 0.4733], ["C", 0.3333, 0.0, 0.4733], ["C", 0.1667, 0.1667, 0.4733], ["C", 0.3333, 0.5, 0.4733], ["C", 0.5, 0.8333, 0.4733], ["C", 0.5, 0.3333, 0.4733], ["C", 0.6667, 0.6667, 0.4733], ["C", 0.8333, 0.0, 0.4733], ["C", 0.6667, 0.1667, 0.4733], ["C", 0.8333, 0.5, 0.4733], ["C", 0.0, 0.8333, 0.4733], ["C", 0.0, 0.3333, 0.4733], ["Si", 0.1667, 0.6667, 0.4322], ["Si", 0.3333, 0.0, 0.4322], ["Si", 0.1667, 0.1667, 0.4322], ["Si", 0.3333, 0.5, 0.4322], ["Si", 0.5, 0.8333, 0.4322], ["Si", 0.5, 0.3333, 0.4322], ["Si", 0.6667, 0.6667, 0.4322], ["Si", 0.8333, 0.0, 0.4322], ["Si", 0.6667, 0.1667, 0.4322], ["Si", 0.8333, 0.5, 0.4322], ["Si", 0.0, 0.8333, 0.4322], ["Si", 0.0, 0.3333, 0.4322], ["C", 1.0, 0.5, 0.4186], ["C", 0.1667, 0.8333, 0.4186], ["C", 0.0, 0.0, 0.4186], ["C", 0.1667, 0.3333, 0.4186], ["C", 0.3333, 0.6667, 0.4186], ["C", 0.3333, 0.1667, 0.4186], ["C", 0.5, 0.5, 0.4186], ["C", 0.6667, 0.8333, 0.4186], ["C", 0.5, 1.0, 0.4186], ["C", 0.6667, 0.3333, 0.4186], ["C", 0.8333, 0.6667, 0.4186], ["C", 0.8333, 0.1667, 0.4186], ["Si", 1.0, 0.5, 0.3774], ["Si", 0.1667, 0.8333, 0.3774], ["Si", 0.0, 0.0, 0.3774], ["Si", 0.1667, 0.3333, 0.3774], ["Si", 0.3333, 0.6667, 0.3774], ["Si", 0.3333, 0.1667, 0.3774], ["Si", 0.5, 0.5, 0.3774], ["Si", 0.6667, 0.8333, 0.3774], ["Si", 0.5, 1.0, 0.3774], ["Si", 0.6667, 0.3333, 0.3774], ["Si", 0.8333, 0.6667, 0.3774], ["Si", 0.8333, 0.1667, 0.3774], ["C", 0.1667, 0.6667, 0.3637], ["C", 0.3333, 0.0, 0.3637], ["C", 0.1667, 0.1667, 0.3637], ["C", 0.3333, 0.5, 0.3637], ["C", 0.5, 0.8333, 0.3637], ["C", 0.5, 0.3333, 0.3637], ["C", 0.6667, 0.6667, 0.3637], ["C", 0.8333, 0.0, 0.3637], ["C", 0.6667, 0.1667, 0.3637], ["C", 0.8333, 0.5, 0.3637], ["C", 0.0, 0.8333, 0.3637], ["C", 0.0, 0.3333, 0.3637], ["H", 0.1667, 0.6667, 0.3404], ["H", 0.3333, 0.0, 0.3404], ["H", 0.1667, 0.1667, 0.3404], ["H", 0.3333, 0.5, 0.3404], ["H", 0.5, 0.8333, 0.3404], ["H", 0.5, 0.3333, 0.3404], ["H", 0.6667, 0.6667, 0.3404], ["H", 0.8333, 0.0, 0.3404], ["H", 0.6667, 0.1667, 0.3404], ["H", 0.8333, 0.5, 0.3404], ["H", 0.0, 0.8333, 0.3404], ["H", 0.0, 0.3333, 0.3404], ["Si", 0.9989, 0.5011, 0.9998], ["Si", 0.1619, 0.8366, 0.9992], ["Si", 0.9988, 0.0023, 0.9997], ["Si", 0.1721, 0.3426, 0.0006], ["Si", 0.3331, 0.6723, 0.0006], ["Si", 0.337, 0.1691, 0.9982], ["Si", 0.4958, 0.5058, 0.0007], ["Si", 0.6631, 0.8381, 0.0008], ["Si", 0.4965, 0.9989, 0.0021], ["Si", 0.6648, 0.3334, 0.0006], ["Si", 0.8216, 0.6642, 0.9988], ["Si", 0.8419, 0.1742, 0.0001], ["C", 0.1646, 0.6706, 0.0123], ["C", 0.3304, 0.0017, 0.0138], ["C", 0.1685, 0.1701, 0.0123], ["C", 0.3334, 0.5058, 0.0152], ["C", 0.4979, 0.8347, 0.0155], ["C", 0.4988, 0.3369, 0.0128], ["C", 0.6634, 0.6705, 0.014], ["C", 0.8337, 0.0031, 0.0129], ["C", 0.6685, 0.1676, 0.0131], ["C", 0.8321, 0.5026, 0.0127], ["C", 0.9932, 0.8319, 0.0127], ["C", 0.0035, 0.3387, 0.0149], ["Si", 0.1664, 0.6675, 0.0544], ["Si", 0.3324, 0.0003, 0.0548], ["Si", 0.1672, 0.1673, 0.0542], ["Si", 0.3334, 0.501, 0.0556], ["Si", 0.4994, 0.8329, 0.0557], ["Si", 0.4992, 0.3336, 0.0545], ["Si", 0.6662, 0.6674, 0.055], ["Si", 0.8337, 0.0006, 0.0547], ["Si", 0.6674, 0.1669, 0.0548], ["Si", 0.8333, 0.5008, 0.0545], ["Si", 0.9984, 0.8327, 0.0544], ["Si", 0.0008, 0.3343, 0.0553], ["C", 0.1667, 0.5, 0.0684], ["C", 0.3333, 0.8333, 0.0684], ["C", 0.1667, 1.0, 0.0684], ["C", 0.3333, 0.3333, 0.0684], ["C", 0.5, 0.6667, 0.0684], ["C", 0.5, 0.1667, 0.0684], ["C", 0.6667, 0.5, 0.0684], ["C", 0.8333, 0.8333, 0.0684], ["C", 0.6667, 1.0, 0.0684], ["C", 0.8333, 0.3333, 0.0684], ["C", 0.0, 0.6667, 0.0684], ["C", 0.0, 0.1667, 0.0684], ["Si", 0.1667, 0.5, 0.1096], ["Si", 0.3333, 0.8333, 0.1096], ["Si", 0.1667, 1.0, 0.1096], ["Si", 0.3333, 0.3333, 0.1096], ["Si", 0.5, 0.6667, 0.1096], ["Si", 0.5, 0.1667, 0.1096], ["Si", 0.6667, 0.5, 0.1096], ["Si", 0.8333, 0.8333, 0.1096], ["Si", 0.6667, 1.0, 0.1096], ["Si", 0.8333, 0.3333, 0.1096], ["Si", 0.0, 0.6667, 0.1096], ["Si", 0.0, 0.1667, 0.1096], ["C", 0.1667, 0.6667, 0.1234], ["C", 0.3333, 0.0, 0.1234], ["C", 0.1667, 0.1667, 0.1234], ["C", 0.3333, 0.5, 0.1234], ["C", 0.5, 0.8333, 0.1234], ["C", 0.5, 0.3333, 0.1234], ["C", 0.6667, 0.6667, 0.1234], ["C", 0.8333, 0.0, 0.1234], ["C", 0.6667, 0.1667, 0.1234], ["C", 0.8333, 0.5, 0.1234], ["C", 0.0, 0.8333, 0.1234], ["C", 0.0, 0.3333, 0.1234], ["Si", 0.1667, 0.6667, 0.1645], ["Si", 0.3333, 0.0, 0.1645], ["Si", 0.1667, 0.1667, 0.1645], ["Si", 0.3333, 0.5, 0.1645], ["Si", 0.5, 0.8333, 0.1645], ["Si", 0.5, 0.3333, 0.1645], ["Si", 0.6667, 0.6667, 0.1645], ["Si", 0.8333, 0.0, 0.1645], ["Si", 0.6667, 0.1667, 0.1645], ["Si", 0.8333, 0.5, 0.1645], ["Si", 0.0, 0.8333, 0.1645], ["Si", 0.0, 0.3333, 0.1645], ["C", 1.0, 0.5, 0.1781], ["C", 0.1667, 0.8333, 0.1781], ["C", 0.0, 0.0, 0.1781], ["C", 0.1667, 0.3333, 0.1781], ["C", 0.3333, 0.6667, 0.1781], ["C", 0.3333, 0.1667, 0.1781], ["C", 0.5, 0.5, 0.1781], ["C", 0.6667, 0.8333, 0.1781], ["C", 0.5, 1.0, 0.1781], ["C", 0.6667, 0.3333, 0.1781], ["C", 0.8333, 0.6667, 0.1781], ["C", 0.8333, 0.1667, 0.1781], ["Si", 1.0, 0.5, 0.2193], ["Si", 0.1667, 0.8333, 0.2193], ["Si", 0.0, 0.0, 0.2193], ["Si", 0.1667, 0.3333, 0.2193], ["Si", 0.3333, 0.6667, 0.2193], ["Si", 0.3333, 0.1667, 0.2193], ["Si", 0.5, 0.5, 0.2193], ["Si", 0.6667, 0.8333, 0.2193], ["Si", 0.5, 1.0, 0.2193], ["Si", 0.6667, 0.3333, 0.2193], ["Si", 0.8333, 0.6667, 0.2193], ["Si", 0.8333, 0.1667, 0.2193], ["C", 0.1667, 0.6667, 0.233], ["C", 0.3333, 0.0, 0.233], ["C", 0.1667, 0.1667, 0.233], ["C", 0.3333, 0.5, 0.233], ["C", 0.5, 0.8333, 0.233], ["C", 0.5, 0.3333, 0.233], ["C", 0.6667, 0.6667, 0.233], ["C", 0.8333, 0.0, 0.233], ["C", 0.6667, 0.1667, 0.233], ["C", 0.8333, 0.5, 0.233], ["C", 0.0, 0.8333, 0.233], ["C", 0.0, 0.3333, 0.233], ["H", 0.1667, 0.6667, 0.2563], ["H", 0.3333, 0.0, 0.2563], ["H", 0.1667, 0.1667, 0.2563], ["H", 0.3333, 0.5, 0.2563], ["H", 0.5, 0.8333, 0.2563], ["H", 0.5, 0.3333, 0.2563], ["H", 0.6667, 0.6667, 0.2563], ["H", 0.8333, 0.0, 0.2563], ["H", 0.6667, 0.1667, 0.2563], ["H", 0.8333, 0.5, 0.2563], ["H", 0.0, 0.8333, 0.2563], ["H", 0.0, 0.3333, 0.2563], ["O", 0.9984, 0.3231, 0.9164], ["O", 0.8566, 0.3484, 0.6759], ["O", 0.1585, 0.0771, 0.7014], ["Si", 0.6908, 0.7678, 0.7467], ["B", 0.754, 0.7524, 0.8951], ["Si", 0.5002, 0.8417, 0.9512], ["N", 0.5791, 0.8845, 0.8192], ["N", 0.5943, 0.6216, 0.8096], ["Si", 0.524, 0.7183, 0.8004], ["N", 0.0248, 0.5343, 0.633], ["N", 0.2813, 0.2897, 0.7483], ["O", 0.9801, 0.2389, 0.8353], ["Si", 0.8277, 0.9446, 0.6551], ["Si", 0.4163, 0.0354, 0.7892], ["N", 0.1256, 0.9115, 0.859], ["N", 0.3527, 0.6724, 0.9616], ["O", 0.5779, 0.1746, 0.6734], ["Si", 0.664, 0.0011, 0.7911], ["O", 0.3479, 0.6228, 0.8017], ["N", 0.5009, 0.1588, 0.919], ["O", 0.597, 0.4485, 0.9228], ["O", 0.7906, 0.3811, 0.9171], ["O", 0.4846, 0.4802, 0.6325], ["N", 0.4761, 0.5233, 0.9632], ["Si", 0.3567, 0.3418, 0.6507], ["O", 0.2094, 0.3332, 0.6355], ["O", 0.997, 0.482, 0.9641], ["B", 0.0939, 0.4672, 0.7931], ["Si", 0.9644, 0.364, 0.7431], ["Si", 0.9791, 0.5182, 0.6696], ["O", 0.6845, 0.3385, 0.6305], ["O", 0.9711, 0.0194, 0.6335], ["N", 0.1415, 0.8118, 0.7212], ["Si", 0.1525, 0.9984, 0.9504], ["N", 0.1931, 0.391, 0.9631], ["O", 0.8867, 0.2004, 0.9652], ["Si", 0.5609, 0.4721, 0.7062], ["Si", 0.193, 0.6806, 0.6437], ["Si", 0.9462, 0.3703, 0.8364], ["N", 0.6073, 0.1303, 0.7878], ["O", 0.6543, 0.3225, 0.9657], ["O", 0.8195, 0.6615, 0.6311], ["Si", 0.3114, 0.9957, 0.8511], ["Si", 0.1828, 0.069, 0.8802], ["B", 0.3614, 0.1278, 0.9309], ["N", 0.5708, 0.8238, 0.7647], ["N", 0.4488, 0.9791, 0.8693], ["N", 0.0745, 0.3886, 0.7707], ["O", 0.8809, 0.6811, 0.823], ["O", 0.378, 0.9204, 0.7628], ["N", 0.8124, 0.7758, 0.7722], ["O", 0.7977, 0.0445, 0.6781], ["O", 0.6465, 0.8472, 0.9651], ["Si", 0.4168, 0.0807, 0.6521], ["Si", 0.1404, 0.2598, 0.8407], ["O", 0.7019, 0.4615, 0.7873], ["O", 0.3532, 0.7385, 0.7225], ["Si", 0.4458, 0.8753, 0.8409], ["N", 0.8404, 0.7932, 0.8738], ["N", 0.3226, 0.1425, 0.9609], ["O", 0.6878, 0.858, 0.633], ["O", 0.4912, 0.0181, 0.6301], ["Si", 0.2276, 0.1858, 0.7781], ["Si", 0.4691, 0.8761, 0.7415], ["O", 0.0472, 0.5153, 0.7246], ["Si", 0.1777, 0.6812, 0.7143], ["Si", 0.8067, 0.667, 0.6659], ["Si", 0.0215, 0.3517, 0.9511], ["Si", 0.9166, 0.949, 0.7876], ["O", 0.1488, 0.852, 0.9634], ["O", 0.3531, 0.1412, 0.7848], ["O", 0.7655, 0.9098, 0.7253], ["O", 0.6019, 0.607, 0.73], ["O", 0.6475, 0.5565, 0.6776], ["O", 0.0702, 0.04, 0.7714], ["Si", 0.6312, 0.5865, 0.9428], ["Si", 0.5563, 0.1778, 0.7118], ["O", 0.3493, 0.7101, 0.8536], ["O", 0.5183, 0.8947, 0.9179], ["O", 0.7763, 0.6426, 0.9634], ["O", 0.9074, 0.2123, 0.7241], ["O", 0.3847, 0.1148, 0.7193], ["Si", 0.7363, 0.2527, 0.652], ["N", 0.3855, 0.3574, 0.6892], ["N", 0.6031, 0.0452, 0.7218], ["O", 0.8296, 0.0447, 0.7848], ["O", 0.4832, 0.9699, 0.967], ["O", 0.6665, 0.7112, 0.9177], ["O", 0.2052, 0.2371, 0.8107], ["O", 0.0121, 0.0013, 0.9635], ["O", 0.3419, 0.1528, 0.8631], ["Si", 0.2232, 0.9652, 0.7052], ["O", 0.3334, 0.6806, 0.6301], ["O", 0.3093, 0.9663, 0.675], ["N", 0.1599, 0.6266, 0.6784], ["O", 0.6131, 0.3521, 0.7168], ["O", 0.1106, 0.1635, 0.8704], ["Si", 0.2674, 0.5692, 0.8332], ["O", 0.7995, 0.1728, 0.6315], ["Si", 0.7742, 0.0575, 0.7132], ["Si", 0.6347, 0.3244, 0.9312], ["Si", 0.2819, 0.231, 0.7161], ["O", 0.8123, 0.3436, 0.7559], ["O", 0.8117, 0.3371, 0.8165], ["Si", 0.8567, 0.3012, 0.8985], ["Si", 0.7442, 0.6273, 0.7992], ["O", 0.1859, 0.822, 0.6304], ["O", 0.9418, 0.9428, 0.8222], ["O", 0.906, 0.6112, 0.6801], ["O", 0.9176, 0.3958, 0.8693], ["O", 0.8487, 0.8297, 0.6745], ["O", 0.7219, 0.1368, 0.8938], ["B", 0.3385, 0.5271, 0.9597], ["Si", 0.5456, 0.0422, 0.9004], ["N", 0.2164, 0.0481, 0.9157], ["Si", 0.9479, 0.8254, 0.8447], ["Si", 0.7294, 0.3242, 0.7864], ["N", 0.0949, 0.5187, 0.8209], ["N", 0.3476, 0.9352, 0.8198], ["O", 0.2527, 0.4291, 0.8497], ["N", 0.3579, 0.1863, 0.636]]}, "structure_after_r2scan": {"lattice_angstrom": [[9.228, 5.328, 0.0], [-9.228, 5.328, 0.0], [0.0, 0.0, 45.928]], "sites_fractional": [["Si", 0.0025, 0.5015, 0.5966], ["Si", 0.1677, 0.8294, 0.5954], ["Si", 0.9962, 0.0014, 0.5981], ["Si", 0.1744, 0.3317, 0.6], ["Si", 0.3367, 0.6673, 0.5946], ["Si", 0.3373, 0.1658, 0.5975], ["Si", 0.4996, 0.4968, 0.5973], ["Si", 0.67, 0.8355, 0.5971], ["Si", 0.4987, 0.9997, 0.5944], ["Si", 0.6702, 0.334, 0.595], ["Si", 0.8315, 0.6631, 0.5962], ["Si", 0.8286, 0.1661, 0.596], ["C", 0.1683, 0.665, 0.5812], ["C", 0.3318, 0.9991, 0.5824], ["C", 0.168, 0.1646, 0.5848], ["C", 0.3343, 0.4982, 0.5834], ["C", 0.5038, 0.8347, 0.5829], ["C", 0.502, 0.3327, 0.583], ["C", 0.6652, 0.6656, 0.5837], ["C", 0.8331, 0.0018, 0.5828], ["C", 0.6653, 0.1661, 0.5814], ["C", 0.8353, 0.4999, 0.5822], ["C", 0.9996, 0.8338, 0.5845], ["C", 0.0032, 0.3312, 0.5854], ["Si", 0.1665, 0.666, 0.5411], ["Si", 0.3327, 0.0003, 0.5415], ["Si", 0.1667, 0.1662, 0.5427], ["Si", 0.3328, 0.4989, 0.5422], ["Si", 0.5012, 0.8337, 0.5417], ["Si", 0.5003, 0.3332, 0.5419], ["Si", 0.6657, 0.6662, 0.5422], ["Si", 0.8333, 0.0004, 0.5419], ["Si", 0.6664, 0.1666, 0.5411], ["Si", 0.8338, 0.5001, 0.5416], ["Si", 0.9999, 0.8338, 0.5424], ["Si", 0.0014, 0.3329, 0.5428], ["C", 0.1667, 0.5, 0.5283], ["C", 0.3333, 0.8333, 0.5283], ["C", 0.1667, 1.0, 0.5283], ["C", 0.3333, 0.3333, 0.5283], ["C", 0.5, 0.6667, 0.5283], ["C", 0.5, 0.1667, 0.5283], ["C", 0.6667, 0.5, 0.5283], ["C", 0.8333, 0.8333, 0.5283], ["C", 0.6667, 1.0, 0.5283], ["C", 0.8333, 0.3333, 0.5283], ["C", 0.0, 0.6667, 0.5283], ["C", 0.0, 0.1667, 0.5283], ["Si", 0.1667, 0.5, 0.487], ["Si", 0.3333, 0.8333, 0.487], ["Si", 0.1667, 1.0, 0.487], ["Si", 0.3333, 0.3333, 0.487], ["Si", 0.5, 0.6667, 0.487], ["Si", 0.5, 0.1667, 0.487], ["Si", 0.6667, 0.5, 0.487], ["Si", 0.8333, 0.8333, 0.487], ["Si", 0.6667, 1.0, 0.487], ["Si", 0.8333, 0.3333, 0.487], ["Si", 0.0, 0.6667, 0.487], ["Si", 0.0, 0.1667, 0.487], ["C", 0.1667, 0.6667, 0.4733], ["C", 0.3333, 0.0, 0.4733], ["C", 0.1667, 0.1667, 0.4733], ["C", 0.3333, 0.5, 0.4733], ["C", 0.5, 0.8333, 0.4733], ["C", 0.5, 0.3333, 0.4733], ["C", 0.6667, 0.6667, 0.4733], ["C", 0.8333, 0.0, 0.4733], ["C", 0.6667, 0.1667, 0.4733], ["C", 0.8333, 0.5, 0.4733], ["C", 0.0, 0.8333, 0.4733], ["C", 0.0, 0.3333, 0.4733], ["Si", 0.1667, 0.6667, 0.4322], ["Si", 0.3333, 0.0, 0.4322], ["Si", 0.1667, 0.1667, 0.4322], ["Si", 0.3333, 0.5, 0.4322], ["Si", 0.5, 0.8333, 0.4322], ["Si", 0.5, 0.3333, 0.4322], ["Si", 0.6667, 0.6667, 0.4322], ["Si", 0.8333, 0.0, 0.4322], ["Si", 0.6667, 0.1667, 0.4322], ["Si", 0.8333, 0.5, 0.4322], ["Si", 0.0, 0.8333, 0.4322], ["Si", 0.0, 0.3333, 0.4322], ["C", 1.0, 0.5, 0.4186], ["C", 0.1667, 0.8333, 0.4186], ["C", 0.0, 0.0, 0.4186], ["C", 0.1667, 0.3333, 0.4186], ["C", 0.3333, 0.6667, 0.4186], ["C", 0.3333, 0.1667, 0.4186], ["C", 0.5, 0.5, 0.4186], ["C", 0.6667, 0.8333, 0.4186], ["C", 0.5, 1.0, 0.4186], ["C", 0.6667, 0.3333, 0.4186], ["C", 0.8333, 0.6667, 0.4186], ["C", 0.8333, 0.1667, 0.4186], ["Si", 1.0, 0.5, 0.3774], ["Si", 0.1667, 0.8333, 0.3774], ["Si", 0.0, 0.0, 0.3774], ["Si", 0.1667, 0.3333, 0.3774], ["Si", 0.3333, 0.6667, 0.3774], ["Si", 0.3333, 0.1667, 0.3774], ["Si", 0.5, 0.5, 0.3774], ["Si", 0.6667, 0.8333, 0.3774], ["Si", 0.5, 1.0, 0.3774], ["Si", 0.6667, 0.3333, 0.3774], ["Si", 0.8333, 0.6667, 0.3774], ["Si", 0.8333, 0.1667, 0.3774], ["C", 0.1667, 0.6667, 0.3637], ["C", 0.3333, 0.0, 0.3637], ["C", 0.1667, 0.1667, 0.3637], ["C", 0.3333, 0.5, 0.3637], ["C", 0.5, 0.8333, 0.3637], ["C", 0.5, 0.3333, 0.3637], ["C", 0.6667, 0.6667, 0.3637], ["C", 0.8333, 0.0, 0.3637], ["C", 0.6667, 0.1667, 0.3637], ["C", 0.8333, 0.5, 0.3637], ["C", 0.0, 0.8333, 0.3637], ["C", 0.0, 0.3333, 0.3637], ["H", 0.1667, 0.6667, 0.3404], ["H", 0.3333, 0.0, 0.3404], ["H", 0.1667, 0.1667, 0.3404], ["H", 0.3333, 0.5, 0.3404], ["H", 0.5, 0.8333, 0.3404], ["H", 0.5, 0.3333, 0.3404], ["H", 0.6667, 0.6667, 0.3404], ["H", 0.8333, 0.0, 0.3404], ["H", 0.6667, 0.1667, 0.3404], ["H", 0.8333, 0.5, 0.3404], ["H", 0.0, 0.8333, 0.3404], ["H", 0.0, 0.3333, 0.3404], ["Si", 0.9984, 0.4986, 0.9997], ["Si", 0.1618, 0.8339, 0.9995], ["Si", 0.9993, 0.9998, 0.9995], ["Si", 0.1722, 0.3399, 0.0006], ["Si", 0.3329, 0.6697, 0.0005], ["Si", 0.3371, 0.1659, 0.9978], ["Si", 0.4964, 0.5032, 0.0006], ["Si", 0.6637, 0.8359, 0.0009], ["Si", 0.4968, 0.9963, 0.002], ["Si", 0.6652, 0.3302, 0.0002], ["Si", 0.8213, 0.6613, 0.9988], ["Si", 0.8417, 0.1718, 0.0002], ["C", 0.1643, 0.6681, 0.0124], ["C", 0.3309, 0.9994, 0.0139], ["C", 0.1687, 0.1679, 0.0122], ["C", 0.3336, 0.5034, 0.0153], ["C", 0.4981, 0.8325, 0.0156], ["C", 0.4997, 0.3346, 0.0126], ["C", 0.6636, 0.6686, 0.0141], ["C", 0.8343, 0.0011, 0.0129], ["C", 0.6684, 0.1653, 0.0132], ["C", 0.8317, 0.4998, 0.0126], ["C", 0.9928, 0.8294, 0.0128], ["C", 0.0034, 0.3367, 0.015], ["Si", 0.1664, 0.6671, 0.0544], ["Si", 0.3325, 0.9999, 0.0547], ["Si", 0.1673, 0.167, 0.0541], ["Si", 0.3335, 0.5007, 0.0555], ["Si", 0.4993, 0.8324, 0.0556], ["Si", 0.4992, 0.3331, 0.0543], ["Si", 0.6661, 0.6671, 0.0549], ["Si", 0.8338, 0.0002, 0.0546], ["Si", 0.6674, 0.1664, 0.0546], ["Si", 0.8332, 0.5003, 0.0543], ["Si", 0.998, 0.8321, 0.0543], ["Si", 0.0008, 0.334, 0.0552], ["C", 0.1667, 0.5, 0.0684], ["C", 0.3333, 0.8333, 0.0684], ["C", 0.1667, 1.0, 0.0684], ["C", 0.3333, 0.3333, 0.0684], ["C", 0.5, 0.6667, 0.0684], ["C", 0.5, 0.1667, 0.0684], ["C", 0.6667, 0.5, 0.0684], ["C", 0.8333, 0.8333, 0.0684], ["C", 0.6667, 1.0, 0.0684], ["C", 0.8333, 0.3333, 0.0684], ["C", 0.0, 0.6667, 0.0684], ["C", 0.0, 0.1667, 0.0684], ["Si", 0.1667, 0.5, 0.1096], ["Si", 0.3333, 0.8333, 0.1096], ["Si", 0.1667, 1.0, 0.1096], ["Si", 0.3333, 0.3333, 0.1096], ["Si", 0.5, 0.6667, 0.1096], ["Si", 0.5, 0.1667, 0.1096], ["Si", 0.6667, 0.5, 0.1096], ["Si", 0.8333, 0.8333, 0.1096], ["Si", 0.6667, 1.0, 0.1096], ["Si", 0.8333, 0.3333, 0.1096], ["Si", 0.0, 0.6667, 0.1096], ["Si", 0.0, 0.1667, 0.1096], ["C", 0.1667, 0.6667, 0.1234], ["C", 0.3333, 0.0, 0.1234], ["C", 0.1667, 0.1667, 0.1234], ["C", 0.3333, 0.5, 0.1234], ["C", 0.5, 0.8333, 0.1234], ["C", 0.5, 0.3333, 0.1234], ["C", 0.6667, 0.6667, 0.1234], ["C", 0.8333, 0.0, 0.1234], ["C", 0.6667, 0.1667, 0.1234], ["C", 0.8333, 0.5, 0.1234], ["C", 0.0, 0.8333, 0.1234], ["C", 0.0, 0.3333, 0.1234], ["Si", 0.1667, 0.6667, 0.1645], ["Si", 0.3333, 0.0, 0.1645], ["Si", 0.1667, 0.1667, 0.1645], ["Si", 0.3333, 0.5, 0.1645], ["Si", 0.5, 0.8333, 0.1645], ["Si", 0.5, 0.3333, 0.1645], ["Si", 0.6667, 0.6667, 0.1645], ["Si", 0.8333, 0.0, 0.1645], ["Si", 0.6667, 0.1667, 0.1645], ["Si", 0.8333, 0.5, 0.1645], ["Si", 0.0, 0.8333, 0.1645], ["Si", 0.0, 0.3333, 0.1645], ["C", 1.0, 0.5, 0.1781], ["C", 0.1667, 0.8333, 0.1781], ["C", 0.0, 0.0, 0.1781], ["C", 0.1667, 0.3333, 0.1781], ["C", 0.3333, 0.6667, 0.1781], ["C", 0.3333, 0.1667, 0.1781], ["C", 0.5, 0.5, 0.1781], ["C", 0.6667, 0.8333, 0.1781], ["C", 0.5, 1.0, 0.1781], ["C", 0.6667, 0.3333, 0.1781], ["C", 0.8333, 0.6667, 0.1781], ["C", 0.8333, 0.1667, 0.1781], ["Si", 1.0, 0.5, 0.2193], ["Si", 0.1667, 0.8333, 0.2193], ["Si", 0.0, 0.0, 0.2193], ["Si", 0.1667, 0.3333, 0.2193], ["Si", 0.3333, 0.6667, 0.2193], ["Si", 0.3333, 0.1667, 0.2193], ["Si", 0.5, 0.5, 0.2193], ["Si", 0.6667, 0.8333, 0.2193], ["Si", 0.5, 1.0, 0.2193], ["Si", 0.6667, 0.3333, 0.2193], ["Si", 0.8333, 0.6667, 0.2193], ["Si", 0.8333, 0.1667, 0.2193], ["C", 0.1667, 0.6667, 0.233], ["C", 0.3333, 0.0, 0.233], ["C", 0.1667, 0.1667, 0.233], ["C", 0.3333, 0.5, 0.233], ["C", 0.5, 0.8333, 0.233], ["C", 0.5, 0.3333, 0.233], ["C", 0.6667, 0.6667, 0.233], ["C", 0.8333, 0.0, 0.233], ["C", 0.6667, 0.1667, 0.233], ["C", 0.8333, 0.5, 0.233], ["C", 0.0, 0.8333, 0.233], ["C", 0.0, 0.3333, 0.233], ["H", 0.1667, 0.6667, 0.2563], ["H", 0.3333, 0.0, 0.2563], ["H", 0.1667, 0.1667, 0.2563], ["H", 0.3333, 0.5, 0.2563], ["H", 0.5, 0.8333, 0.2563], ["H", 0.5, 0.3333, 0.2563], ["H", 0.6667, 0.6667, 0.2563], ["H", 0.8333, 0.0, 0.2563], ["H", 0.6667, 0.1667, 0.2563], ["H", 0.8333, 0.5, 0.2563], ["H", 0.0, 0.8333, 0.2563], ["H", 0.0, 0.3333, 0.2563], ["O", 0.9985, 0.3187, 0.9166], ["O", 0.857, 0.3397, 0.676], ["O", 0.1617, 0.0594, 0.7023], ["Si", 0.6973, 0.7502, 0.7463], ["B", 0.7564, 0.7375, 0.8945], ["Si", 0.501, 0.8373, 0.9515], ["N", 0.5841, 0.8653, 0.8186], ["N", 0.6, 0.6021, 0.8091], ["Si", 0.5296, 0.6987, 0.7998], ["N", 0.027, 0.5275, 0.6329], ["N", 0.2895, 0.2745, 0.7486], ["O", 0.9841, 0.2214, 0.835], ["Si", 0.8267, 0.9306, 0.6548], ["Si", 0.4208, 0.0151, 0.7887], ["N", 0.1292, 0.8918, 0.8586], ["N", 0.3543, 0.6696, 0.9619], ["O", 0.5793, 0.1613, 0.6735], ["Si", 0.6697, 0.982, 0.7906], ["O", 0.3537, 0.6035, 0.8012], ["N", 0.5016, 0.1474, 0.9188], ["O", 0.5935, 0.4375, 0.9233], ["O", 0.789, 0.3732, 0.9158], ["O", 0.4833, 0.4723, 0.6328], ["N", 0.4766, 0.5211, 0.9632], ["Si", 0.3571, 0.3322, 0.6509], ["O", 0.2099, 0.325, 0.6357], ["O", 0.9959, 0.4782, 0.9641], ["B", 0.0989, 0.4486, 0.7923], ["Si", 0.9703, 0.3461, 0.7428], ["Si", 0.9816, 0.5084, 0.6694], ["O", 0.6859, 0.331, 0.6308], ["O", 0.9708, 0.0077, 0.6335], ["N", 0.1482, 0.7951, 0.7219], ["Si", 0.1528, 0.9926, 0.9501], ["N", 0.193, 0.3897, 0.9634], ["O", 0.8876, 0.1973, 0.9655], ["Si", 0.5636, 0.4536, 0.7064], ["Si", 0.194, 0.6745, 0.6438], ["Si", 0.9507, 0.3533, 0.8355], ["N", 0.6121, 0.1102, 0.787], ["O", 0.6567, 0.3142, 0.9653], ["O", 0.8174, 0.649, 0.631], ["Si", 0.315, 0.9758, 0.8507], ["Si", 0.1849, 0.0496, 0.8793], ["B", 0.3621, 0.117, 0.9306], ["N", 0.5768, 0.8042, 0.7642], ["N", 0.4535, 0.9619, 0.8689], ["N", 0.0768, 0.365, 0.7705], ["O", 0.8841, 0.6597, 0.8229], ["O", 0.3829, 0.898, 0.7627], ["N", 0.8184, 0.7567, 0.7716], ["O", 0.7997, 0.0307, 0.6779], ["O", 0.6481, 0.845, 0.9654], ["Si", 0.4168, 0.0704, 0.6523], ["Si", 0.144, 0.2415, 0.8403], ["O", 0.7084, 0.443, 0.7864], ["O", 0.358, 0.7182, 0.7222], ["Si", 0.4519, 0.8575, 0.8405], ["N", 0.8453, 0.7771, 0.8735], ["N", 0.3225, 0.1377, 0.9605], ["O", 0.6869, 0.8493, 0.6327], ["O", 0.4905, 0.0092, 0.63], ["Si", 0.2331, 0.167, 0.7781], ["Si", 0.4742, 0.8558, 0.7412], ["O", 0.0552, 0.4973, 0.7243], ["Si", 0.1832, 0.6645, 0.7143], ["Si", 0.8062, 0.6521, 0.6658], ["Si", 0.0214, 0.3484, 0.9511], ["Si", 0.9223, 0.9292, 0.7871], ["O", 0.1484, 0.8473, 0.9639], ["O", 0.3573, 0.1207, 0.7844], ["O", 0.7727, 0.8934, 0.7251], ["O", 0.6069, 0.5894, 0.7297], ["O", 0.6496, 0.5349, 0.6775], ["O", 0.0765, 0.0211, 0.7712], ["Si", 0.6303, 0.5784, 0.9426], ["Si", 0.5599, 0.1594, 0.7124], ["O", 0.3543, 0.6917, 0.853], ["O", 0.5217, 0.887, 0.9181], ["O", 0.7742, 0.6352, 0.9637], ["O", 0.9132, 0.195, 0.7234], ["O", 0.3888, 0.0951, 0.72], ["Si", 0.7363, 0.2437, 0.6522], ["N", 0.3872, 0.3411, 0.6894], ["N", 0.6071, 0.0262, 0.7217], ["O", 0.8347, 0.024, 0.7844], ["O", 0.4836, 0.9655, 0.9671], ["O", 0.6688, 0.7018, 0.9171], ["O", 0.2097, 0.2158, 0.8108], ["O", 0.0137, 0.9975, 0.9634], ["O", 0.3453, 0.1327, 0.8629], ["Si", 0.2288, 0.949, 0.706], ["O", 0.3349, 0.6771, 0.6301], ["O", 0.3118, 0.9533, 0.675], ["N", 0.1622, 0.6148, 0.6782], ["O", 0.6145, 0.3336, 0.717], ["O", 0.1135, 0.1451, 0.8699], ["Si", 0.2717, 0.5513, 0.8325], ["O", 0.7999, 0.165, 0.6316], ["Si", 0.7785, 0.04, 0.7131], ["Si", 0.6342, 0.3146, 0.9307], ["Si", 0.2829, 0.2147, 0.7164], ["O", 0.8164, 0.324, 0.7549], ["O", 0.816, 0.3166, 0.8155], ["Si", 0.8574, 0.2929, 0.8979], ["Si", 0.7497, 0.6079, 0.7985], ["O", 0.1846, 0.8152, 0.6306], ["O", 0.9462, 0.9219, 0.8217], ["O", 0.9122, 0.6047, 0.68], ["O", 0.9197, 0.3811, 0.8682], ["O", 0.8433, 0.8132, 0.6741], ["O", 0.7246, 0.1271, 0.894], ["B", 0.3388, 0.5241, 0.9594], ["Si", 0.5479, 0.0317, 0.8999], ["N", 0.217, 0.0354, 0.9155], ["Si", 0.9513, 0.8045, 0.8443], ["Si", 0.7335, 0.3043, 0.7855], ["N", 0.0998, 0.5006, 0.8201], ["N", 0.3536, 0.9172, 0.8195], ["O", 0.2563, 0.4111, 0.8492], ["N", 0.3586, 0.1772, 0.6363]]}, "definitions": "The barrier for holes is the channel's valence edge less the insulator's, and that for electrons is the insulator's conduction edge less the channel's. By our own rule, the glass's valence edge passes over one filled level for every 20 anions, which in oxides usually puts it 0.2 to 0.7 eV under the highest, and with nitrogen can put it further. Its conduction edge passes over up to as many empty levels that are spread over fewer than ten atoms.", "run_times": ["r²SCAN and HSE06 on the channel's crystal (8 atoms): 8 s on 16 vCPUs (Intel Xeon).", "melt, quench and vibrations of the glass with PET-MAD, 6 runs (121 atoms): 959 to 3,407 s each on 4 vCPUs (AMD EPYC, Intel Xeon).", "r²SCAN relaxation of the glass in the DFT code, 6 runs (121 atoms): 164 to 285 s each on 16 vCPUs (AMD EPYC, Intel Xeon).", "levels of the glass in the DFT code, once with HSE06 and twice with dielectric-dependent PBE0, 6 runs (121 atoms): 162 to 346 s each on 16 vCPUs (AMD EPYC, Intel Xeon).", "melt and quench of the insulator on the channel with PET-MAD, 10 runs (289 atoms): 600 to 1,843 s each on 16 vCPUs (Intel Xeon).", "r²SCAN relaxation of the stack in the DFT code, 10 runs (385 atoms): 162 to 666 s each on 16 vCPUs (AMD EPYC, Intel Xeon)."]}